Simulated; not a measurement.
{"title": "Solution and diffusion of F in amorphous Ti₃₇Al₂₇C₃₆", "host": "amorphous Ti₃₇Al₂₇C₃₆", "guest": "F", "method": "Plane-wave PAW DFT in VASP 6.6.1, as means over periodic cells of 100 to 120 atoms that learned potentials quenched. The learned potential PET-MAD-S 1.6 mapped the guest's sites and hops. r²SCAN chose among them, and relaxed the lowest site and the highest saddle. PBEsol and RPBE are single points on those structures, scaled to their own volumes of the host, and may themselves prefer others. The searches, relaxations and vibrations used 400 eV, the k-point (¼, ¼, ¼), Gaussian smearing of 0.15 eV and, for most elements, cheaper PAW files. The final single points used 500 eV, a shifted 2×2×2 mesh and smearing of 0.1 eV, extrapolated to none, with the files C_GW_new, F_GW_new, Al, Ti_sv. Atoms were moved without spin. r²SCAN's final run was repeated from starting moments for the glass alone, and for another structure if that or a rough test of its own gained over 0.01 eV. The lower counts, and the other methods have no spin. r²SCAN favours moments, so a few μB in a cell needn't mean that the real glass is magnetic. The potential's own forces on the glass alone were subtracted from it, and we added weak springs against the glass's rearrangements, which it puts too low. Sites and tops were ranked by DFT's single points, less the potential's estimate of their further relaxation, and it also chose the steps of DFT's relaxations. The highest saddle was converged on DFT's forces, has a negative curvature along its mode, and was relaxed to both sides. The energies of the other sites and tops are r²SCAN's single points at structures that the potential relaxed, and so are too high, and can lie over the converged saddle. The chain's neighbours and jumps are all the potential's, and its sample of places is spread evenly over the potential's ranking.", "lab_check": "This sort of case hasn't been checked against measurements. For H in metallic glasses, the same calculation mostly gave barriers that were too high, by 30 to 80%, and too low a D.", "known_errors": "Six cells with H, O or F were repeated in r²SCAN in four ways: on a 3×3×3 mesh, at 600 eV with more exact PAW files, relaxed on the final settings, and in a second program (our DFT code). The activation energy of diffusion moved by at most 0.08 eV or 6%, and the solution energy by at most 0.03 eV or 14% for H, and 0.11 eV or 3% for O and F. The search can err by more. A harder map, from another seed, changed neither energy in three cells with H. In six with O or F it left the solution energy alone, and changed the activation energy by −7 to +3%, or once by −13% through a fall of the glass's own. In three with Cl it moved the solution energy by −0.9 to +0.2 eV (up to 70%), and the activation energy by −8 to +39%. Relaxing four more sites in DFT gave a lower total energy in 2 of 12 cells with O or F, by 8 and 24% of the activation energy, perhaps through falls of the glass's own. No other guest had these tests. They came before a further search, with the guest in each host atom's place, which a cell names if it had it. Between the cells of one glass, the activation energy of diffusion has a standard deviation of about 15%. The solution energy's is 0.06 eV for H in alloys and 0.2 eV in nitrides and carbides (of a typical 0.4 eV), 0.2 to 0.3 eV for N, O and F (about 10%), 0.3 to 0.4 eV for B, C and Cl (35 to 50%), and 0.2, 0.45 and 0.7 eV for He, S and Ar (about 20%). Br's is 0.7 eV, as large as its typical value. A smaller difference between two hosts may be chance.", "the_host": {"cells": "3 periodic cells with no surface, chosen from four or five for a low energy and no strong Bragg peak, though so small a cell can be partly ordered or demixed. Learned potentials quenched them from the melt (NEP89, under 1 GPa, at about 8 and 10 K/ps; PET-MAD-S 1.6 at about 200 K/ps). The learned PET-MAD-S 1.6 annealed each briefly and kept whichever of 550 or more local disturbances, swaps of unlike atoms among them, lowered it, and r²SCAN relaxed it to about zero stress, in our DFT code, which also gave its density and modulus. Such a glass can still settle further, and a deposited film can be more porous, less pure or crystalline.", "atoms_in_a_cell": {"Al": 30, "C": 40, "Ti": 40}, "density_g_cm3": 3.9, "rough_bulk_modulus_GPa": 140}, "definitions": "The guest is one added, neutral atom in a cell of fixed size. No atom is taken out, so a slow reaction with the film could end lower. Its solution energy is that of the lowest site found, over the glass and one atom's share of F₂ gas, in the same method. The activation energy of permeation is that of the highest saddle on the lowest chain of hops found that repeats without end, in whichever direction is easiest, from the same zero, and can be negative. That of diffusion is the difference of the two. Both are for a dilute guest that has found the lowest site, with no pores, surfaces or other guests, and none of the three includes vibrations. A chain restores the glass once in each period, so any easier way that leaves it changed, as by trading places with its atoms, is missed. Sites at which the potential shows that the glass has had a fall of its own aren't used. Where DFT still finds that the glass's moves at the site or the saddle lower it without the guest, that energy counts from the lower glass. The guest's own damage can hide such a fall, and none is taken out of the total energies of the chain and the other places. Vibrations are the guest's own, harmonic, with the host held, and at the saddle the two highest count. All three can be real there, since the unstable mode also moves the host. A zero-point term is to be added to its energy. D can be off by several orders of magnitude, and by most when cold. It's the chain's mean squared jump times the quantum harmonic rate from the lowest site over the highest saddle, with no tunnelling, no other sites filled and no other saddles. Its mean over the cells is geometric. A partial volume comes from the rise in pressure and the host's rough bulk modulus, and so does the estimated change at a relaxed volume, which isn't included in any value. Neighbours are at most 15% farther than the nearest atom, or 28% once each distance is divided by the sum of the two covalent radii. atoms_near gives the x, y and z from the guest, in Å, of the atoms within 3.4 Å. Charges are Bader's.", "means_over_the_cells": {"solution_energy_eV": {"r²SCAN": -4.12, "PBEsol": -3.72, "RPBE": -3.4}, "activation_energy_of_permeation_eV": {"r²SCAN": -2.49, "PBEsol": -2.2, "RPBE": -1.97}, "activation_energy_of_diffusion_eV": {"r²SCAN": 1.63, "PBEsol": 1.51, "RPBE": 1.43}, "zero-point_terms_eV": {"r²SCAN": {"solution_energy": 0.02, "activation_energy_of_permeation": 0.01, "activation_energy_of_diffusion": -0.01}}, "log10_of_D_in_m²_per_s": {"25 °C": {"r²SCAN": -34.3, "PBEsol": -32.3, "RPBE": -30.9, "spread": 3.4}, "100 °C": {"r²SCAN": -28.8, "PBEsol": -27.2, "RPBE": -26.1, "spread": 2.7}, "400 °C": {"r²SCAN": -18.9, "PBEsol": -18.1, "RPBE": -17.4, "spread": 1.5}}, "log10_of_the_ideal_gas's_pressure_in_bar_that_half_fills_the_lowest_site": {"25 °C": {"r²SCAN": -130.2, "PBEsol": -116.6, "RPBE": -105.9, "spread": 24.3}, "100 °C": {"r²SCAN": -102.3, "PBEsol": -91.4, "RPBE": -82.9, "spread": 19.4}, "400 °C": {"r²SCAN": -53.1, "PBEsol": -47.0, "RPBE": -42.3, "spread": 10.8}}}, "methods_agree_on_the_sign_of": {"solution_energy": true, "activation_energy_of_permeation": true}, "methods'_spread_as_a_%_of_the_activation_energy_of_diffusion": 12, "by_cell": {"cell 1": {"search": "On the potential, 220 starts, 100 shakes of the lower sites and 398 rough paths gave sites at 80 places over 1 Å apart, and 35 saddles. No saddles were found to join 13 of the paths that were refined, which count by their highest points. Of its 133 minima, 5 weren't used, as the glass there had made a move that, on the potential, also lowers it without the guest. In its further search for the lowest site, 1166 starts had the guest in a host atom's place, and that atom in a hole beside it.", "solution_energy_eV": {"r²SCAN": -4.37, "PBEsol": -4.09, "RPBE": -3.62}, "activation_energy_of_permeation_eV": {"r²SCAN": -2.58, "PBEsol": -2.18, "RPBE": -2.03}, "activation_energy_of_diffusion_eV": {"r²SCAN": 1.8, "PBEsol": 1.91, "RPBE": 1.59}, "r²SCAN": {"lowest_site": {"neighbours_Å": "Al 1.90, Ti 2.14, Ti 2.38", "charge_e": -0.93, "cell's_moment_μB": {"with_the_guest": 0.0, "glass_alone": 0.0}, "wavenumbers_per_cm": "174, 268, 340", "partial_volume_Å³": -1.5, "estimated_change_at_a_relaxed_volume_eV": 0.0, "host's_largest_move_Å": "C 3.39", "without_the_guest": "the glass relaxes to another state, at +0.13 eV on the searches' settings", "atoms_near": "Al -0.10 1.16 -1.50; Ti -0.80 -1.98 -0.04; Ti 1.14 -0.23 2.07; Al 2.12 1.69 0.18; C 0.93 -2.25 1.48; C -2.71 -1.04 -0.08; C 2.15 -1.67 1.02; Al -2.38 -0.22 1.70; Al -2.67 0.94 -0.83; Al -0.13 -1.29 -2.89; C -0.83 -0.32 3.12"}, "highest_saddle": {"neighbours_Å": "Al 1.73, Ti 2.01", "charge_e": -0.97, "cell's_moment_μB": {"with_the_guest": 0.0, "glass_alone": 0.0}, "wavenumbers_per_cm": "141i, 348, 540", "partial_volume_Å³": 14.8, "estimated_change_at_a_relaxed_volume_eV": -0.07, "host's_largest_move_Å": "Al 0.60", "without_the_guest": "the glass relaxes back", "atoms_near": "Al -1.54 0.02 -0.80; Ti 0.53 1.93 0.02; Al 0.01 -2.51 -0.39; C 2.45 0.70 0.36; Al 2.10 -1.06 1.32; Ti 2.22 0.05 -1.60; C 0.46 -2.24 1.54; C -1.88 -1.95 -0.91; Ti -0.36 -0.30 2.96; C 1.41 2.03 -1.91; Ti -2.67 -1.35 1.01; C 0.49 2.44 1.98; C -2.00 1.03 -2.33"}, "total_energies_over_the_lowest_site's_on_the_searches'_settings_eV": {"an_even_sample_of_the_places": [["4 Ti", 0.48], ["1 Al, 3 Ti", 0.98], ["2 Al, 1 Ti", 0.8], ["1 Al, 3 Ti", 1.22], ["3 Al, 1 Ti", 1.71], ["1 Al, 1 Ti", 1.39], ["2 Al, 3 Ti", 1.57], ["2 Al, 1 Ti", 1.82], ["1 Al, 3 Ti", 2.05], ["1 Al, 3 Ti", 3.42]], "one_period_of_the_chain": [{"from": "1 Al, 3 Ti", "site_eV": 0.34, "jump_Å": 2.3, "through": "1 Al, 1 Ti", "converged_saddle_eV": 1.7}, {"from": "2 Al, 2 Ti", "site_eV": 1.16, "jump_Å": 1.5, "through": "2 Al, 2 Ti", "top_eV": 1.19}, {"from": "1 Al, 3 Ti", "site_eV": 0.83, "jump_Å": 1.7, "through": "2 Al, 3 Ti", "top_eV": 1.35}, {"from": "3 Ti", "site_eV": 0.82, "jump_Å": 0.5, "through": "3 Ti", "top_eV": 0.85}, {"from": "3 Ti", "site_eV": 0.67, "jump_Å": 2.1, "through": "1 Al, 2 Ti", "top_eV": 1.05}, {"from": "1 Al, 2 Ti", "site_eV": 0.76, "jump_Å": 0.0, "through": "1 Al, 2 Ti", "top_eV": 0.79}, {"from": "1 Al, 2 Ti", "site_eV": 0.83, "jump_Å": 1.4, "saddle": "none on the potential"}, {"from": "1 Al, 3 Ti", "site_eV": 1.42, "jump_Å": 0.9, "through": "1 Al, 3 Ti", "top_eV": 1.39}, {"from": "2 Al, 3 Ti", "site_eV": 1.04, "jump_Å": 0.1, "through": "2 Al, 3 Ti", "top_eV": 1.02}, {"from": "2 Al, 3 Ti", "site_eV": 1.03, "jump_Å": 0.1, "through": "2 Al, 3 Ti", "top_eV": 1.33}, {"from": "2 Al, 3 Ti", "site_eV": 1.24, "jump_Å": 0.1, "through": "1 Al, 3 Ti", "top_eV": 1.07}, {"from": "1 Al, 3 Ti", "site_eV": 1.05, "jump_Å": 3.3, "through": "2 Al, 2 Ti", "rough_path's_top_eV": 1.74}, {"from": "1 Al, 2 Ti", "site_eV": 1.14, "jump_Å": 1.5, "through": "1 Al, 2 Ti", "rough_path's_top_eV": 1.24}, {"from": "2 Al, 1 Ti", "site_eV": 0.69, "jump_Å": 0.1, "saddle": "none on the potential"}, {"from": "2 Al, 1 Ti", "site_eV": 0.74, "jump_Å": 0.6, "through": "2 Al, 1 Ti", "top_eV": 0.88}, {"from": "2 Al, 2 Ti", "site_eV": 0.84, "jump_Å": 0.8, "through": "3 Al, 2 Ti", "top_eV": 0.88}, {"from": "1 Al, 2 Ti", "site_eV": 0.82, "jump_Å": 3.2, "through": "1 Al, 2 Ti", "rough_path's_top_eV": 1.11}]}}}, "cell 2": {"search": "On the potential, 220 starts, 100 shakes of the lower sites and 223 rough paths gave sites at 89 places over 1 Å apart, and 23 saddles. No saddles were found to join 2 of the paths that were refined, which count by their highest points. In its further search for the lowest site, 1148 starts had the guest in a host atom's place, and that atom in a hole beside it.", "solution_energy_eV": {"r²SCAN": -3.61, "PBEsol": -3.14, "RPBE": -2.94}, "activation_energy_of_permeation_eV": {"r²SCAN": -2.55, "PBEsol": -2.3, "RPBE": -2.03}, "activation_energy_of_diffusion_eV": {"r²SCAN": 1.06, "PBEsol": 0.84, "RPBE": 0.91}, "r²SCAN": {"lowest_site": {"neighbours_Å": "Ti 2.06, Ti 2.16, Ti 2.22, Ti 2.31", "charge_e": -0.85, "cell's_moment_μB": {"with_the_guest": 0.0, "glass_alone": 0.0}, "wavenumbers_per_cm": "252, 299, 382", "partial_volume_Å³": 11.1, "estimated_change_at_a_relaxed_volume_eV": 0.02, "host's_largest_move_Å": "C 2.55", "without_the_guest": "the glass relaxes to another state, at +0.64 eV on the searches' settings, and with only some of those moves to one at -0.18", "atoms_near": "Ti 0.81 1.65 0.93; Ti -1.49 1.24 -0.95; Ti 0.48 -1.28 -1.75; Ti -1.30 -1.68 0.93; C -0.44 0.48 -2.62; C -2.68 0.20 0.72; C -0.30 -2.74 -0.60; Al 2.86 -0.37 0.46; C -0.87 2.79 0.41; Al -1.78 1.71 1.82; C 2.38 -1.57 -1.19; C -0.15 1.19 2.87; C 0.10 -2.23 2.23; Al 1.28 1.68 -2.55; Ti 1.55 -2.92 0.60"}, "highest_saddle": {"neighbours_Å": "Al 1.78, Ti 2.06", "charge_e": -1.0, "cell's_moment_μB": {"with_the_guest": 0.0, "glass_alone": 0.0}, "wavenumbers_per_cm": "83i, 175, 493", "partial_volume_Å³": 12.1, "estimated_change_at_a_relaxed_volume_eV": -0.06, "host's_largest_move_Å": "Al 0.86", "without_the_guest": "the glass relaxes back", "atoms_near": "Al 1.37 -1.05 -0.46; Ti -1.50 1.39 0.19; Al -0.95 -1.67 1.10; C -2.58 -0.64 0.51; Al 0.98 -0.11 2.59; Al 1.31 2.36 -0.90; C -2.11 1.26 -1.78; Ti -0.86 0.27 -3.05; Al -1.02 -2.52 -1.70; C -0.35 3.31 -0.24; Al 2.34 1.89 1.52"}, "total_energies_over_the_lowest_site's_on_the_searches'_settings_eV": {"an_even_sample_of_the_places": [["2 Al, 2 Ti", 0.5], ["2 Al, 1 Ti", 0.71], ["1 Al, 2 Ti", 0.79], ["2 Al, 1 Ti", 0.99], ["1 Al, 2 Ti", 1.29], ["1 Al, 2 Ti", 1.73], ["3 Al", 1.59], ["4 Ti", 1.66], ["6 Ti", 1.8], ["1 C, 4 Ti", 2.88]], "one_period_of_the_chain": [{"from": "2 Al, 2 Ti", "site_eV": 0.77, "jump_Å": 1.9, "through": "1 Al, 1 Ti", "converged_saddle_eV": 1.45}, {"from": "2 Al, 1 Ti", "site_eV": 1.22, "jump_Å": 1.9, "through": "2 Al, 1 Ti", "top_eV": 1.32}, {"from": "2 Al, 1 Ti", "site_eV": 0.65, "jump_Å": 0.0, "saddle": "none on the potential"}, {"from": "2 Al, 1 Ti", "site_eV": 0.71, "jump_Å": 1.9, "through": "2 Al", "top_eV": 1.41}, {"from": "3 Al", "site_eV": 1.0, "jump_Å": 2.0, "through": "2 Al", "top_eV": 1.23}, {"from": "2 Al, 1 Ti", "site_eV": 1.0, "jump_Å": 0.5, "through": "2 Al, 1 Ti", "top_eV": 0.91}, {"from": "2 Al, 1 Ti", "site_eV": 0.87, "jump_Å": 3.3, "through": "2 Al, 2 Ti", "top_eV": 1.36}, {"from": "1 Al, 3 Ti", "site_eV": 0.33, "jump_Å": 2.7, "through": "2 Al, 2 Ti", "rough_path's_top_eV": 0.81}, {"from": "2 Al, 1 Ti", "site_eV": 0.67, "jump_Å": 2.4, "through": "2 Al", "rough_path's_top_eV": 1.45}, {"from": "2 Al, 2 Ti", "site_eV": 1.08, "jump_Å": 1.5, "through": "3 Al, 1 Ti", "top_eV": 1.25}]}}}, "cell 3": {"search": "On the potential, 220 starts, 100 shakes of the lower sites and 443 rough paths gave sites at 79 places over 1 Å apart, and 47 saddles. No saddles were found to join 7 of the paths that were refined, which count by their highest points. In its further search for the lowest site, 1138 starts had the guest in a host atom's place, and that atom in a hole beside it.", "solution_energy_eV": {"r²SCAN": -4.38, "PBEsol": -3.92, "RPBE": -3.65}, "activation_energy_of_permeation_eV": {"r²SCAN": -2.34, "PBEsol": -2.12, "RPBE": -1.85}, "activation_energy_of_diffusion_eV": {"r²SCAN": 2.04, "PBEsol": 1.79, "RPBE": 1.8}, "r²SCAN": {"lowest_site": {"neighbours_Å": "Al 1.77, Al 1.81", "cell's_moment_μB": {"with_the_guest": 0.0, "glass_alone": 0.0}, "wavenumbers_per_cm": "197, 338, 516", "partial_volume_Å³": 5.3, "estimated_change_at_a_relaxed_volume_eV": -0.01, "host's_largest_move_Å": "Al 0.72", "without_the_guest": "the glass relaxes back", "atoms_near": "Al 0.86 1.32 0.81; Al 0.52 -0.61 -1.62; Al -1.18 -2.24 0.35; C -0.58 0.64 -2.64; C -1.68 2.04 1.11; C -0.18 -2.54 -1.38; C 1.97 2.19 -0.65; Al 2.62 -0.92 1.21; C -0.49 2.76 1.16; C 1.82 0.52 2.39; Al -2.01 -0.40 2.43; Ti 0.78 2.26 -2.35"}, "highest_saddle": {"neighbours_Å": "Al 1.80, Al 1.81", "charge_e": -1.04, "cell's_moment_μB": {"with_the_guest": 0.0, "glass_alone": 0.0}, "wavenumbers_per_cm": "101i, 236, 498", "partial_volume_Å³": 11.3, "estimated_change_at_a_relaxed_volume_eV": -0.04, "host's_largest_move_Å": "Al 0.44", "without_the_guest": "the glass relaxes back", "atoms_near": "Al 1.28 0.48 -1.16; Al -1.50 0.33 0.96; Al -0.93 -1.48 -2.02; Al -1.59 1.90 -1.20; Al 1.27 -1.51 1.98; C 0.30 2.10 -1.85; Al 1.91 -2.07 -0.55; Al -0.81 -2.74 0.76; Ti 0.75 1.09 2.66; Al 2.89 1.32 0.94"}, "total_energies_over_the_lowest_site's_on_the_searches'_settings_eV": {"an_even_sample_of_the_places": [["1 Al, 2 Ti", 0.52], ["2 Al", 1.26], ["2 Al, 1 Ti", 1.28], ["1 Al, 2 Ti", 1.38], ["2 Al", 1.6], ["2 Al, 1 Ti", 1.95], ["5 Ti", 2.14], ["2 Al, 2 Ti", 2.02], ["1 Al, 2 Ti", 2.43], ["1 Al, 3 Ti", 3.56]], "one_period_of_the_chain": [{"from": "2 Al, 2 Ti", "site_eV": 1.59, "jump_Å": 2.4, "through": "2 Al", "converged_saddle_eV": 2.0}, {"from": "2 Al", "site_eV": 1.74, "jump_Å": 1.8, "through": "3 Al", "top_eV": 2.01}, {"from": "2 Al", "site_eV": 1.67, "jump_Å": 1.1, "through": "3 Al, 1 Ti", "top_eV": 1.74}, {"from": "2 Al, 1 Ti", "site_eV": 1.28, "jump_Å": 1.1, "through": "2 Al, 1 Ti", "top_eV": 1.45}, {"from": "2 Al, 1 Ti", "site_eV": 1.37, "jump_Å": 1.9, "through": "2 Al, 1 Ti", "top_eV": 1.35}, {"from": "1 Al, 1 Ti", "site_eV": 0.74, "jump_Å": 1.8, "through": "2 Al", "top_eV": 1.26}, {"from": "3 Al", "site_eV": 1.28, "jump_Å": 1.3, "through": "3 Al", "top_eV": 1.33}, {"from": "2 Al", "site_eV": 0.8, "jump_Å": 2.7, "through": "2 Al, 1 Ti", "top_eV": 1.66}, {"from": "2 Al, 2 Ti", "site_eV": 1.53, "jump_Å": 1.1, "through": "2 Al, 2 Ti", "top_eV": 1.62}]}}}}, "doubts": ["Some of these results are doubtful; see the notes after them."], "notes_on_the_results": {"doubts": ["In cell 1, the guest at another site set off a fall of the glass's own, of 0.49 eV in r²SCAN on the searches' settings, so this cell isn't fully settled. Counted from that lower glass, the site was less deep. That glass's own saddles weren't calculated, so the activation energies are unsure by about as much as the fall.", "In cell 1, at the lowest site one of the host's C atoms has moved 3.4 Å, to another place. The search can miss lower sites of that sort, and the way to this one wasn't calculated.", "In cell 2, some or all of the glass's moves at the lowest site lead, without the guest, to a state 0.21 eV lower in r²SCAN. That energy counts from the lower glass, and the values that rest on it are unsure by as much.", "In cell 2, at the lowest site one of the host's C atoms has moved 2.6 Å, to another place. The search can miss lower sites of that sort, and the way to this one wasn't calculated."]}, "run_times": ["r²SCAN relaxation of the glass alone, in VASP, 3 runs (110 atoms): 512 to 672 s each on 16 vCPUs (AMD EPYC, Intel Xeon).", "a map of the guest's sites and hops on the learned potential PET-MAD-S 1.6, 3 runs (111 atoms): 3,107 to 6,518 s each on 32 vCPUs (AMD EPYC, Intel Xeon).", "r²SCAN single points, relaxations and vibrations at the guest's sites, in VASP, 9 runs (111 atoms): 335 to 3,713 s each on 32 vCPUs (AMD EPYC, Intel Xeon).", "final r²SCAN single point without spin, in VASP, 13 runs (110 to 111 atoms): 614 to 1,342 s each on 32 vCPUs (AMD EPYC, Intel Xeon).", "final r²SCAN single point with spin, in VASP, 3 runs (110 atoms): 1,358 to 2,277 s each on 32 vCPUs (AMD EPYC, Intel Xeon).", "r²SCAN single points with and without spin, in VASP, 10 runs (110 to 111 atoms): 523 to 753 s each on 16 vCPUs (AMD EPYC, Intel Xeon).", "final PBEsol single point without spin, in VASP, 13 runs (110 to 111 atoms): 210 to 577 s each on 32 vCPUs (AMD EPYC, Intel Xeon).", "final RPBE single point without spin, in VASP, 13 runs (110 to 111 atoms): 281 to 478 s each on 32 vCPUs (AMD EPYC, Intel Xeon).", "r²SCAN relaxation of the glass with its guest taken out, in VASP, 25 runs (110 atoms): 676 to 1,749 s each on 16 vCPUs (AMD EPYC, Intel Xeon).", "r²SCAN single points, saddles and vibrations along the guest's chains of hops, in VASP, 3 runs (111 atoms): 4,537 to 6,000 s each on 32 vCPUs (AMD EPYC).", "the guest in the host's atoms' places, on the learned potential PET-MAD-S 1.6, 3 runs (111 atoms): 1,747 to 2,471 s each on 32 vCPUs (AMD EPYC, Intel Xeon).", "r²SCAN single points of the guest's gas or crystal, in VASP (2 atoms): 250 s on 16 vCPUs (Intel Xeon).", "PBEsol single points of the guest's gas or crystal, in VASP (2 atoms): 228 s on 16 vCPUs (AMD EPYC).", "RPBE single points of the guest's gas or crystal, in VASP (2 atoms): 241 s on 16 vCPUs (AMD EPYC)."]}